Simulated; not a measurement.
{"formula": "InBrCl4", "space_group": "C2/c", "property": "Bader charges", "method": {"name": "r²SCAN+rVV10, with Bader's analysis of the density", "program": "our DFT code", "known_error": "In our tests on over 100 crystals, our DFT code's and VASP's mean charges of an element differed by 0.01 e in the median, and by about 0.3 e at most, in perchlorates, where our DFT code's match a calculation with all the electrons."}, "notes": ["Sites are numbered by element in the order of the structure's list, and are given only where an element's atoms differ by 0.05 e or more.", "A Bader charge is not an oxidation state: in a salt it's usually smaller, and in an alloy it also counts how the atoms share the space.", "Our own script averages the atoms' charges, and gives any maximum of the density on a bond between two like atoms of a non-metal or metalloid to those atoms.", "The remaining notes are on the crystal's structure and ground state.", "The gap of a halide in r²SCAN+rVV10 is typically 25 to 35% too narrow, by our tests."], "structure": {"cell": {"a": 7.192, "b": 16.992, "c": 6.362, "beta": 97.05}, "sites": [["In", "4e", 0, 0.0538, 0.25], ["Br", "4e", 0, 0.6583, 0.25], ["Cl", "8f", 0.1798, 0.1629, 0.0935], ["Cl", "8f", 0.2072, 0.048, 0.5988]], "relaxed_in": "r²SCAN+rVV10", "starting_structure": "a calculated one from the Alexandria database"}, "values": {"mean_charges_e": {"In": 1.73, "Br": 0.19, "Cl": -0.48}, "charges_of_unlike_sites_e": {"Cl1": -0.39, "Cl2": -0.58}, "mean_basin_volumes_Å3": {"In": 13.6, "Br": 34.2, "Cl": 30.1}}, "ground_state": {"method": "r²SCAN+rVV10", "program": "our DFT code", "energy_above_hull_meV_per_atom": 52, "magnetic_order": "none"}, "notes_on_the_results": {"notes": ["The basins leave out 13% of the cell, where the density is under 0.001 electrons per bohr³."]}, "run_times": {"this_property": ["Our DFT code, r²SCAN+rVV10 single point with Bader charges (12 atoms, 120 k-points): 17 s on 16 vCPUs (Intel Xeon)."]}}